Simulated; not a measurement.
{"formula": "FrInTe", "space_group": "Cmcm", "property": "electric field gradients and quadrupole couplings", "method": {"name": "r²SCAN+rVV10", "program": "dft", "known_error": "In our tests on 74 crystals, 83 quadrupole couplings of various elements lay typically 10% from the measured ones, and within 25% four times in five, though small ones can be far off."}, "notes": ["The gradients are for atoms at rest. Vzz is the tensor's principal value of largest size. A coupling is the size of eQVzz/h, for the isotope's tabulated quadrupole moment Q (Stone, IAEA, INDC(NDS)-0833, 2021).", "Spin–orbit coupling is left out, which can move the gradients at and beside In and Te. In our tests it moved some heavy elements' by next to nothing, and Bi's in Bi₂Se₃ by over half.", "We haven't compared a gradient at Fr with measurement, so the known error doesn't cover it.", "The remaining notes are on the crystal's structure and ground state.", "Nearly all the compounds of Fr from which the hull is built are copies of like elements' compounds, so a missing competing phase is likelier than usual."], "caution": "Some of these results are doubtful; see the notes after them.", "structure": {"cell": {"a": 4.568, "b": 20.07, "c": 5.581}, "sites": [["Fr", "4c", 0, 0.1797, 0.25], ["In", "4c", 0, 0.9754, 0.25], ["Te", "4c", 0, 0.3805, 0.25]], "relaxed_in": "r²SCAN+rVV10", "starting_structure": "a guess, made by putting other elements into another crystal's structure, with its cell estimated from like compounds, by learned potentials and a fit to DFT's volumes"}, "values": {"sites": {"Fr": {"Vzz_1e21_V_per_m2": -6.62, "asymmetry": 0.04}, "In": {"Vzz_1e21_V_per_m2": -13.1, "asymmetry": 0.48, "Vzz_axis": "along c", "isotope": "115In", "quadrupole_coupling_size_MHz": 244, "highest_NQR_line_MHz": 39.9}, "Te": {"Vzz_1e21_V_per_m2": -25.8, "asymmetry": 0.44}}}, "ground_state": {"method": "r²SCAN+rVV10", "program": "dft", "energy_above_hull_meV_per_atom": 47, "magnetic_order": "none"}, "notes_on_the_results": {"notes": ["By Löwdin's projections, In's p orbital along the axis of Vzz holds 0.76 electrons, and the two across it 0.51 each on average. These counts move charge from anions to cations, so they compare only between sites with like neighbours, and to about 0.03 electron. In our tests such counts followed large changes of a gradient, but not always those of about 10%.", "At Fr and Te, a coarser mesh of k-points may change the gradient by up to a quarter, or by 0.04 × 10²¹ V/m² where it is small.", "The remaining notes are on the crystal's structure and ground state.", "The ground state's bands, in r²SCAN+rVV10, touch or overlap only slightly, and that functional can close a real gap."]}, "run_times": {"this_property": ["r²SCAN+rVV10 single point with electric field gradients, 2 runs (6 atoms): 32 s (900 k-points) and 52 s (1,600 k-points) on 16 vCPUs (Intel Xeon).", "r²SCAN+rVV10 single point (6 atoms, 384 k-points): 82 s on 4 vCPUs (Intel Xeon).", "Together these used 28 vCPU-minutes."]}}